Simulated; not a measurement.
{"formula": "MgHg2F6", "space_group": "P4_2/mnm", "property": "spin–orbit splittings at the band edges", "method": {"name": "r²SCAN with spin–orbit coupling", "program": "dft", "known_error": "In our tests on 11 semiconductors with no atom heavier than tellurium, r²SCAN's split-off energies were typically 5% under the measured ones (in Carrier and Wei, arXiv:cond-mat/0403409), while its gaps are usually too narrow, and its spin splittings have had only one test against measurement (Sakano et al., arXiv:1205.3005)."}, "notes": ["The bands, and so the gap, were made self-consistent with spin–orbit coupling, with no atom moved.", "The crystal has an inversion, which with time reversal keeps every level twofold, so no band's spins are split.", "Coordinates of k are in the reciprocal axes of the conventional cell.", "The remaining notes are on the crystal's structure and ground state.", "The gap of a halide in r²SCAN is typically 25 to 35% too narrow, by our tests.", "With spin–orbit coupling a gap in r²SCAN is usually too narrow, so it needn't be nearer the real one than the gap without."], "structure": {"cell": {"a": 5.026, "c": 10.361}, "sites": [["Mg", "2a", 0, 0, 0], ["Hg", "4e", 0, 0, 0.3343], ["F", "4f", 0.28, 0.28, 0], ["F", "8j", 0.3165, 0.3165, 0.3531]], "relaxed_in": "r²SCAN", "starting_structure": "a calculated one from the Alexandria database"}, "values": {"r²SCAN_gap_without_the_coupling_eV": 2.24, "r²SCAN_gap_with_the_coupling_eV": 2.13, "valence_top_at": "near k = (0.27, 0.25, 0)", "conduction_bottom_at": "Γ", "valence_spin_splitting_meV": 0, "valence_spin_splitting_coefficient_α_eV_Å": 0, "conduction_spin_splitting_meV": 0, "conduction_spin_splitting_coefficient_α_eV_Å": 0}, "ground_state": {"method": "r²SCAN", "program": "dft", "energy_above_hull_meV_per_atom": 53, "magnetic_order": "none"}, "notes_on_the_results": {"notes": ["Without the coupling, neither edge is a threefold level that lies clear of the other bands, so no split-off energy is given."]}, "run_times": {"this_property": ["r²SCAN+SOC single point with band energies (18 atoms, 75 k-points, with a search for the band edges over many further k-points): 14 s on 16 vCPUs (Intel Xeon)."]}}